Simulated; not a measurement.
{"material": "amorphous Ta₄₁Si₂₈Hf₂₁Al₁₀ oxide", "family": "amorphous high-κ oxides", "design": {"base": "Ta", "second": "Al", "second_percent": 10, "third": "Si", "third_percent": 28, "fourth": "Hf", "fourth_percent": 21, "nitrogen": 0}, "nominal_atomic_percent": {"Al": 3.17, "Hf": 6.66, "O": 68.3, "Si": 8.87, "Ta": 13.0}, "method": "One cell of this glass, which learned potentials quenched from the melt and DFT then relaxed. One cell's values scatter about the glass's. Springs kept the hot anions from pairing. So fast a quench leaves more disorder than a real glass has, and the composition may really crystallise or unmix. VASP then calculated the cells in r²SCAN+rVV10 at one k-point, without spin. A cell counts as relaxed if no force is over 0.15 eV/Å. A learned potential proposes how the ions follow a strain or a field, and directions in which it slides are pinned. That can leave one cell's modulus a fifth too high. The moduli are Voigt's averages, an upper bound. Neighbours are counted within 1.32 times the cation's usual distance to its three nearest anions, and their means are over the cations. The mean bond length averages each kind of bond's median. The formation energy is from the elements' crystals and molecules, whose runs had their own cutoff and k-meshes, with no correction. The electrons' responses are plain r²SCAN's. The spectrum is of independent electrons on a finer mesh, with the empty bands raised by HSE06's shift. Tauc's line is fitted where α is 30,000 to 200,000 per cm, and no gap is given where it ends well below the cells' lowest transitions. The index is at 633 nm, from ε∞ in a finite field, with that spectrum's dispersion.", "check_against_measurements": {"summary": "Against measurements on dense films and bulk glasses of oxides and oxynitrides, this method's mean error, and its root-mean-square error in a change, were: density 1% low and 5% (45 cases); Young's modulus 18% low and 21% (29 cases); index 1% high and 3% (34 cases); dielectric constant κ 3% low and 37% (76 cases); Tauc gap 13% low and 23% (31 cases, and 1 with no value). Over amorphous materials of all sorts, they were 1% high and 2% for 50 bond lengths, and 1% high and 13% for 53 coordination numbers. No formation energy or thermal conductivity was compared.", "properties": {"density": {"bar": "met", "least_change_taken_as_resolved": "12%"}, "Young's modulus": {"bar": "missed, with an error in a change of 21% (23% among films), against a bar of 11% and 64% for predicting no change", "least_change_taken_as_resolved": "26%"}, "refractive index": {"bar": "missed, with an error in a change of 4.1% among films, against a bar of 3.5% and 19% for predicting no change", "least_change_taken_as_resolved": "7%"}, "dielectric constant κ": {"bar": "missed, with an error in a change of 37% (45% among films), against a bar of 15% and 90% for predicting no change", "least_change_taken_as_resolved": "57%"}, "Tauc gap": {"bar": "missed, with an error in a change of 23%, against a bar of 9% and 39% for predicting no change", "least_change_taken_as_resolved": "26%"}, "mean bond length": {"bar": "missed, with an error in a change of 2.7% among films, against a bar of 2% and 22% for predicting no change", "least_change_taken_as_resolved": "4%"}, "mean coordination number": {"bar": "missed, with an error in a change of 13% (15% among films), against a bar of 10% and 69% for predicting no change", "least_change_taken_as_resolved": "17%"}}}, "atoms_in_the_cell": {"Al": 3, "Hf": 7, "O": 69, "Si": 9, "Ta": 13}, "density_g_per_cm3": 5.935, "youngs_modulus_gpa": 81.428, "mean_coordination": 5.125, "mean_bond_length_angstrom": 1.908, "formation_energy_ev_per_atom": -3.151, "static_dielectric_constant": 12.492, "refractive_index": 1.857, "tauc_gap_ev": 5.06, "bulk_modulus_gpa": 74.212, "shear_modulus_gpa": 30.911, "electronic_dielectric_constant": 3.342, "hse06_gap_between_levels_at_gamma_ev": 4.884, "failures": [], "structure_from_the_learned_potential": {"cubic_cell_side_angstrom": 11.301, "positions_angstrom": {"Al": [[8.633, 4.404, 9.545], [2.59, 3.114, 0.431], [3.283, 6.582, 6.177]], "Hf": [[9.59, 5.882, 5.193], [8.737, 2.326, 6.89], [3.902, 3.324, 6.152], [8.074, 7.723, 8.146], [5.104, 9.758, 2.196], [1.167, 0.928, 6.001], [2.163, 11.021, 2.407]], "O": [[6.826, 10.614, 1.841], [4.679, 10.839, 7.671], [10.053, 5.299, 10.172], [1.529, 6.243, 10.334], [8.084, 8.28, 2.154], [9.279, 10.204, 0.746], [2.569, 1.867, 1.722], [6.241, 10.027, 10.172], [10.454, 1.728, 5.955], [8.976, 10.504, 3.296], [1.777, 1.157, 3.907], [4.042, 10.669, 3.71], [11.252, 10.292, 10.327], [6.375, 6.943, 6.936], [9.056, 7.023, 6.619], [7.9, 3.634, 10.936], [0.096, 5.939, 1.597], [1.477, 8.501, 8.83], [6.119, 11.032, 5.484], [6.305, 7.568, 9.457], [1.987, 7.622, 5.664], [11.048, 8.956, 6.673], [2.226, 10.294, 5.82], [0.716, 3.371, 2.903], [3.311, 3.479, 3.809], [4.351, 6.24, 4.781], [5.901, 3.919, 9.238], [4.938, 4.873, 7.044], [8.052, 1.925, 4.765], [0.991, 3.46, 11.073], [9.265, 3.256, 8.428], [5.787, 8.159, 0.772], [0.03, 8.566, 1.099], [3.692, 7.203, 7.754], [3.972, 8.592, 10.276], [7.269, 6.149, 4.029], [4.641, 8.772, 5.733], [7.211, 9.656, 7.59], [9.863, 3.77, 1.293], [2.551, 7.058, 2.361], [2.812, 4.536, 1.46], [1.422, 9.257, 3.277], [2.539, 5.018, 6.535], [3.756, 2.984, 10.553], [5.171, 5.726, 2.266], [11.146, 5.08, 6.021], [5.583, 8.14, 3.283], [9.622, 8.744, 8.856], [4.229, 5.904, 9.825], [5.684, 3.343, 4.98], [8.276, 4.244, 5.93], [3.461, 1.21, 5.878], [7.904, 5.682, 1.257], [0.548, 11.29, 7.716], [10.936, 7.471, 4.116], [1.586, 2.999, 5.766], [1.705, 5.405, 4.166], [10.04, 1.777, 3.053], [9.58, 4.327, 3.749], [8.733, 10.993, 5.935], [5.54, 1.335, 9.736], [4.055, 2.576, 7.949], [7.699, 5.715, 8.788], [7.397, 3.443, 2.381], [7.396, 1.091, 7.795], [0.458, 11.108, 1.445], [7.389, 8.779, 5.154], [3.51, 10.282, 1.196], [11.286, 10.922, 4.814]], "Si": [[8.267, 9.888, 1.972], [10.41, 3.324, 2.774], [10.891, 10.082, 0.571], [2.114, 2.563, 3.155], [1.295, 4.613, 5.544], [4.782, 2.737, 9.387], [5.605, 8.57, 10.502], [7.378, 10.144, 6.018], [8.224, 4.07, 1.106]], "Ta": [[0.009, 9.632, 8.531], [6.767, 6.846, 2.201], [9.653, 0.522, 4.435], [0.879, 8.981, 5.233], [7.366, 3.603, 4.314], [0.703, 7.493, 2.497], [6.166, 11.242, 8.671], [4.215, 10.767, 5.692], [3.398, 5.428, 2.96], [5.664, 5.678, 8.541], [5.919, 7.513, 5.189], [2.919, 7.294, 9.441], [0.259, 5.139, 11.171]]}}, "structure_relaxed_by_dft": {"cubic_cell_side_angstrom": 11.214, "positions_angstrom": {"Al": [[8.562, 4.334, 9.412], [2.526, 3.071, 0.431], [3.307, 6.592, 6.144]], "Hf": [[9.481, 5.893, 5.108], [8.662, 2.287, 6.778], [3.86, 3.321, 6.086], [8.028, 7.666, 8.134], [5.077, 9.698, 2.188], [1.162, 0.952, 5.99], [2.173, 10.933, 2.418]], "O": [[6.806, 10.541, 1.854], [4.605, 10.726, 7.649], [9.942, 5.259, 10.07], [1.485, 6.164, 10.316], [8.07, 8.184, 2.099], [9.226, 10.125, 0.706], [2.551, 1.845, 1.731], [6.194, 9.964, 10.152], [10.404, 1.761, 5.839], [8.969, 10.348, 3.286], [1.754, 1.151, 3.91], [4.009, 10.578, 3.694], [0.06, 10.209, 10.273], [6.344, 6.894, 6.887], [8.976, 6.968, 6.588], [7.86, 3.502, 10.778], [0.072, 5.876, 1.63], [1.494, 8.386, 8.692], [6.07, 10.949, 5.452], [6.241, 7.524, 9.382], [1.961, 7.583, 5.699], [10.869, 8.915, 6.638], [2.203, 10.218, 5.822], [0.698, 3.367, 2.897], [3.268, 3.494, 3.791], [4.335, 6.189, 4.727], [5.839, 3.89, 9.162], [4.93, 4.812, 6.953], [7.993, 1.896, 4.666], [0.929, 3.363, 10.978], [9.236, 3.212, 8.301], [5.743, 8.071, 0.773], [0.055, 8.48, 1.121], [3.78, 7.056, 7.763], [3.901, 8.53, 10.234], [7.252, 6.079, 3.971], [4.592, 8.664, 5.696], [7.183, 9.594, 7.558], [9.805, 3.774, 1.231], [2.591, 7.041, 2.292], [2.742, 4.502, 1.437], [1.431, 9.168, 3.293], [2.523, 5.035, 6.464], [3.703, 2.975, 10.486], [5.157, 5.647, 2.221], [11.027, 5.082, 5.954], [5.577, 8.071, 3.248], [9.564, 8.672, 8.88], [4.202, 5.834, 9.849], [5.615, 3.292, 4.892], [8.179, 4.198, 5.865], [3.444, 1.217, 5.823], [7.833, 5.624, 1.129], [0.526, 0.018, 7.686], [10.814, 7.44, 4.129], [1.568, 3.023, 5.706], [1.655, 5.455, 4.091], [9.95, 1.751, 2.942], [9.474, 4.294, 3.698], [8.687, 10.983, 5.921], [5.461, 1.319, 9.7], [3.965, 2.557, 7.891], [7.622, 5.663, 8.723], [7.345, 3.394, 2.3], [7.275, 1.122, 7.711], [0.445, 11.028, 1.498], [7.368, 8.732, 5.106], [3.492, 10.21, 1.17], [0.001, 10.833, 4.799]], "Si": [[8.24, 9.796, 1.946], [10.314, 3.305, 2.724], [10.843, 9.994, 0.586], [2.083, 2.549, 3.155], [1.27, 4.641, 5.485], [4.715, 2.72, 9.316], [5.53, 8.515, 10.426], [7.348, 10.094, 5.989], [8.148, 4.009, 1.02]], "Ta": [[0.03, 9.548, 8.481], [6.728, 6.786, 2.11], [9.598, 0.528, 4.361], [0.827, 8.917, 5.221], [7.294, 3.589, 4.234], [0.727, 7.406, 2.52], [6.107, 11.159, 8.629], [4.164, 10.668, 5.688], [3.386, 5.4, 2.919], [5.585, 5.658, 8.472], [5.921, 7.442, 5.136], [2.884, 7.182, 9.424], [0.196, 5.043, 11.122]]}}, "run_times": ["melt and quench on the learned potential PET-MAD-S 1.6 (with VASP's single points, to correct its pressure), 6 runs (98 to 104 atoms): 6,604 to 12,057 s each on 4 vCPUs (AMD EPYC).", "r²SCAN+rVV10 relaxation in VASP, 6 runs (98 to 104 atoms): 623 to 3,307 s each on 16 vCPUs (AMD EPYC).", "r²SCAN response to a field in VASP, 4 runs (98 to 101 atoms): 1,884 to 3,400 s each on 16 vCPUs (AMD EPYC).", "r²SCAN+rVV10 force constants in VASP, 4 runs (98 to 101 atoms): 447 to 1,230 s each on 16 vCPUs (AMD EPYC, Intel Xeon).", "r²SCAN+rVV10 elastic constants in VASP, 6 runs (98 to 104 atoms): 882 to 2,018 s each on 16 vCPUs (AMD EPYC).", "HSE06 levels in VASP, 4 runs (98 to 101 atoms): 191 to 257 s each on 16 vCPUs (AMD EPYC, Intel Xeon).", "r²SCAN optical spectrum in VASP, 4 runs (98 to 101 atoms): 577 to 1,059 s each on 16 vCPUs (AMD EPYC)."]}